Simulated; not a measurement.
{"subject": "A step of wet etching: the Si–N bond of Si(NH₂)(OH)₂–N(SiH₃)₂, attacked in water by HF₂⁻, with 3 further water molecules", "context": "The cluster is a free molecule that stands for one site of silicon nitride, with no lattice to hold it. The etchant is met in buffered and dilute HF. Clusters and etchants are crossed systematically, so this needn't be a workable etch, and one step's rate isn't a film's etch rate.", "cluster_smiles": "N[Si:1](O)(O)[N:2]([SiH3])[SiH3]", "etchant_smiles": "[F-:3].F", "numbered_atoms": "1 is the centre, 2 leaves it, and 3 or an atom like it attacks. Protons on N, O, S and halogens are free to move, so the names are of the starting forms.", "total_charge": -1, "method": {"search": "A learned potential (OrbMol-v2), with a correction for the solvent that we fitted to DFT, searched at random for the complexes, intermediates and saddles, with protons passing directly or by way of the other molecules. It kept only paths on which the named etchant breaks the named bond, though a water may bind the centre too, and which leave the cluster's other bonds whole. So an attack by another of the molecules, on another bond or on a capping group may be faster. Most of that search ran on a quicker network that we taught to copy the potential, which then refined the lowest. All structures are closed shells, so no path by way of radicals, or of the solid's own electrons and holes, was searched.", "structures_and_vibrations": "B3LYP-D4 in PySCF, in a C-PCM continuum of water with SMD's radii (but at least 2 Å for metals), then converged the lowest candidates, followed each saddle downhill to both its ends by relaxations in short steps, and gave the vibrations, by differences of its forces. Its basis is def2-SVP on H to F, and def2-TZVP on heavier atoms without the main groups' f functions, with diffuse functions on N, chalcogens and halogens. Every structure, vibration and energy here is from DFT or beyond. ", "energies": "Final energies are single points by PySCF, in the def2-TZVPD basis with density fitting, in SMD's continuum of water at 25 °C, with SMD18's radii for Br and I and at least 2 Å for each metal. Elements past Kr have def2's scalar-relativistic core potentials, and there is no other relativity, no spin–orbit coupling and no counterpoise correction. The second continuum is C-PCM, with 1.2 times the van der Waals radii (1.32 Å for H, and at least 2.4 Å for metals) and no surface tensions. The values in a vacuum are on the same structures. There most ions with two or more negative charges don't bind their last electrons, which only the basis holds in. CCSD(T) is a composite estimate of its basis limit in a vacuum, with ωB97M-V's solvation energy added: Hartree–Fock in quadruple zeta, MP2's correlation extrapolated from triple and quadruple zeta (both by PySCF), and Psi4's DLPNO-CCSD(T) less its local MP2 in triple zeta, with its normal cut-offs, but for a tight one on pairs and looser ones on triples. The bases are jun-cc-pV(n+d)Z for H, B to F and Al to Cl, cc-pwCVnZ for the d block, and aug-cc-pwCVnZ less its highest diffuse shell for the heavier p block, with core potentials from Cu on. The d block's outer cores and the heavier p block's d shells are correlated, and other cores are frozen. On 14 small reactions of ours, the local approximation was 0.014 eV (0.6% of their mean size) from canonical CCSD(T) on average, and at most 0.04 eV (3%), and bound every complex a little too weakly.", "charges_and_bond_orders": "Charges, Wiberg's bond orders (both in intrinsic atomic orbitals) and frontier levels are ωB97M-V's in SMD. Atoms are numbered by their lines in that point's own structure, and angles are in degrees.", "free_energies": "A free energy adds to each method's energy the zero-point and thermal terms of a rigid rotor and harmonic oscillator, with Grimme's free-rotor entropy for soft modes, at 1 mol/L. Each state is the lowest arrangement that was found for it, with no symmetry number or entropy of conformers, so values are for one bond. Changes of conformer and of hydrogen bonds, the moves of protons away from an intermediate's centre or within the reactants' and products' complexes, and a metal's uptake of water are all taken to be fast.", "barriers_and_rates": "The barrier is the largest rise in free energy along the path, from the separate reactants, their complex, or any intermediate that is reached before that rise's top. B3LYP-D4, with estimated thermal terms, judges which minima off the path are so reached. But where such a minimum seemed deep enough to raise the barrier, and its way in lay within about 30 kJ/mol of that top, ωB97M-V at 25 °C settles it for all methods. Every method's barrier is along the path that is lowest by ωB97M-V, which needn't be its own lowest. Rates are Eyring's, with no tunnelling or recrossing. The continuum is that of pure water at 25 °C at every temperature, which is a rough stand-in for a hot or concentrated bath, and its own entropy is counted in the energy. Bringing molecules together costs a gas's entropy here, so a barrier from the separate reactants probably grows too fast with temperature, by roughly 15 kJ/mol in 100 K, and these rates give no reliable activation energy."}, "known_errors": "These calculations missed their check against measurements, in every method. On 31 measured rates of molecules in water, ωB97M-V's barriers are 13 kJ/mol (17%) off on average, which is over a hundredfold in rate. It orders 49 of 53 clearly different pairs of molecules' rates rightly, but its differences are about as far off as the measured ones are large. Against 19 etch rates of Si, Ge and their compounds, each taken as one site's barrier, it's 27 kJ/mol (30%) off, and orders only 16 of 21 clear pairs rightly, so it doesn't predict selectivities. Its 22 activation energies are 30 kJ/mol (51%) too low on average. No molecule tested an oxidation, fluoride's attack on Si, or any bond of Si or Ge but Si–O, and nothing tested HfO₂, ZrO₂, a low-k film or any III–V compound but AlN. For Si–N bonds, ωB97M-V's barriers are 38 kJ/mol (40%) too low on average against six etch rates of silicon nitride, and they wrongly make it faster than silica in dilute HF. In our own tests, three new searches in place of the one, with an earlier and less thorough way of following them up, moved 102 barriers by 4 kJ/mol (6%) on average, 13 of them by over 10, and by at most 26. Converging and vibrating the structures again in a triple-zeta basis on every atom moved 21 smaller cases' barriers by 1.2 kJ/mol (1.4%) on average, and by at most 4. The forces leave out the grid's response. Adding it, on a finer grid, moved 34 structures' free energies by 0.3 kJ/mol on average (0.4% of a typical barrier), and by at most 3.", "separate_reactants": {"about": "The zero of every level is the cluster alone at 1 mol/L, and the etchant together with its waters at 1 mol/L, each in the continuum. The etchant's waters are arranged as in a further search, for forms with fewer hydrogen bonds, whose softer vibrations lower the free energy. ", "cluster": {"centre": "Si2", "centre's_charge": 1.84, "centre's_neighbours": [{"atoms": "Si2–N5", "group": "N(Si)(Si), which leaves", "length_ang": 1.724, "bond_order": 0.73, "charge": -1.34, "hydrogen_bonds_accepted": 0}, {"atoms": "Si2–N1", "group": "NH₂", "length_ang": 1.697, "bond_order": 0.83, "charge": -1.05, "hydrogen_bonds_accepted": 0, "angle_from_the_leaving_atom": 110}, {"atoms": "Si2–O3", "group": "OH", "length_ang": 1.65, "bond_order": 0.74, "charge": -0.91, "hydrogen_bonds_accepted": 0, "angle_from_the_leaving_atom": 115}, {"atoms": "Si2–O4", "group": "OH", "length_ang": 1.653, "bond_order": 0.73, "charge": -0.9, "hydrogen_bonds_accepted": 0, "angle_from_the_leaving_atom": 102}], "highest_filled_eV": -9.826, "lowest_empty_eV": 0.737}, "etchant_with_its_waters": {"molecules": "HF₂⁻ + 3 H₂O", "highest_filled_eV": -11.33, "imaginary_modes_counted_as_real_per_cm": ["52i"]}}, "mechanism": "associative: the centre takes a new group, and the bond breaks afterwards", "lowest_path_found": [{"point": "the reactants' complex", "molecules": "Si₃H₁₁N₂O₂⁺ + 2 F⁻ + 3 H₂O", "free_energy_at_25_C_kJ_per_mol": {"ωB97M-V": 18.9, "PBE0-D3(BJ)": 10.8, "r²SCAN-D4": 0.1, "LC-ωPBE-D3(BJ)": 18.5, "ωB97M-V in C-PCM": 27.9}, "energy_without_thermal_terms_by_ωB97M-V_kJ_per_mol": -73.2, "centre": "Si2", "centre's_charge": 1.86, "centre's_neighbours": [{"atoms": "Si2–N5", "group": "N(Si)(Si), which leaves", "length_ang": 1.704, "bond_order": 0.79, "charge": -1.34, "hydrogen_bonds_accepted": 0}, {"atoms": "Si2–N1", "group": "NH₃", "length_ang": 1.843, "bond_order": 0.53, "charge": -0.8, "hydrogen_bonds_accepted": 0, "angle_from_the_leaving_atom": 108}, {"atoms": "Si2–O3", "group": "OH", "length_ang": 1.606, "bond_order": 0.85, "charge": -0.94, "hydrogen_bonds_accepted": 0, "angle_from_the_leaving_atom": 110}, {"atoms": "Si2–O4", "group": "OH", "length_ang": 1.611, "bond_order": 0.83, "charge": -0.93, "hydrogen_bonds_accepted": 0, "angle_from_the_leaving_atom": 111}]}, {"point": "saddle 1", "what": "Between the two ends of its descents, Si2–F8 forms.", "unstable_mode_per_cm": "167i", "that_mode_mostly_changes": ["Si2–F8"], "free_energy_at_25_C_kJ_per_mol": {"ωB97M-V": 47.7, "PBE0-D3(BJ)": 48.1, "r²SCAN-D4": 36.2, "LC-ωPBE-D3(BJ)": 50.4, "ωB97M-V in C-PCM": 54.5}, "energy_without_thermal_terms_by_ωB97M-V_kJ_per_mol": -41.1, "centre": "Si2", "centre's_charge": 1.84, "centre's_neighbours": [{"atoms": "Si2–N5", "group": "N(Si)(Si), which leaves", "length_ang": 1.714, "bond_order": 0.75, "charge": -1.33, "hydrogen_bonds_accepted": 0}, {"atoms": "Si2–N1", "group": "NH₃", "length_ang": 1.875, "bond_order": 0.5, "charge": -0.79, "hydrogen_bonds_accepted": 0, "angle_from_the_leaving_atom": 103}, {"atoms": "Si2–O3", "group": "OH", "length_ang": 1.612, "bond_order": 0.83, "charge": -0.93, "hydrogen_bonds_accepted": 0, "angle_from_the_leaving_atom": 112}, {"atoms": "Si2–O4", "group": "OH", "length_ang": 1.639, "bond_order": 0.78, "charge": -0.9, "hydrogen_bonds_accepted": 0, "angle_from_the_leaving_atom": 117}, {"atoms": "Si2–F8", "group": "F", "length_ang": 2.381, "bond_order": 0.16, "charge": -0.68, "hydrogen_bonds_accepted": 2, "angle_from_the_leaving_atom": 89}]}, {"point": "intermediate 1", "what": "an adduct", "molecules": "Si₃H₁₁N₂O₂F + F⁻ + 3 H₂O", "free_energy_at_25_C_kJ_per_mol": {"ωB97M-V": -1.3, "PBE0-D3(BJ)": 1.4, "r²SCAN-D4": -12.3, "LC-ωPBE-D3(BJ)": 4.4, "ωB97M-V in C-PCM": 2.0}, "energy_without_thermal_terms_by_ωB97M-V_kJ_per_mol": -99.6, "centre": "Si2", "centre's_charge": 1.84, "centre's_neighbours": [{"atoms": "Si2–N5", "group": "N(Si)(Si), which leaves", "length_ang": 1.751, "bond_order": 0.7, "charge": -1.34, "hydrogen_bonds_accepted": 0}, {"atoms": "Si2–N1", "group": "NH₃", "length_ang": 2.019, "bond_order": 0.4, "charge": -0.77, "hydrogen_bonds_accepted": 0, "angle_from_the_leaving_atom": 92}, {"atoms": "Si2–O3", "group": "OH", "length_ang": 1.655, "bond_order": 0.74, "charge": -0.91, "hydrogen_bonds_accepted": 1, "angle_from_the_leaving_atom": 119}, {"atoms": "Si2–O4", "group": "OH", "length_ang": 1.683, "bond_order": 0.69, "charge": -0.89, "hydrogen_bonds_accepted": 1, "angle_from_the_leaving_atom": 119}, {"atoms": "Si2–F8", "group": "F", "length_ang": 1.714, "bond_order": 0.49, "charge": -0.63, "hydrogen_bonds_accepted": 0, "angle_from_the_leaving_atom": 92}], "imaginary_modes_counted_as_real_per_cm": ["26i"]}, {"point": "saddle 2", "what": "Between the two ends of its descents, Si2–F9 forms.", "unstable_mode_per_cm": "107i", "that_mode_mostly_changes": ["Si2–F9"], "free_energy_at_25_C_kJ_per_mol": {"ωB97M-V": 23.8, "PBE0-D3(BJ)": 33.8, "r²SCAN-D4": 15.4, "LC-ωPBE-D3(BJ)": 32.6, "ωB97M-V in C-PCM": 31.1}, "energy_without_thermal_terms_by_ωB97M-V_kJ_per_mol": -70.6, "centre": "Si2", "centre's_charge": 1.84, "centre's_neighbours": [{"atoms": "Si2–N5", "group": "N(Si)(Si), which leaves", "length_ang": 1.776, "bond_order": 0.64, "charge": -1.34, "hydrogen_bonds_accepted": 0}, {"atoms": "Si2–N1", "group": "NH₃", "length_ang": 1.925, "bond_order": 0.46, "charge": -0.76, "hydrogen_bonds_accepted": 0, "angle_from_the_leaving_atom": 98}, {"atoms": "Si2–O3", "group": "OH", "length_ang": 1.713, "bond_order": 0.65, "charge": -0.88, "hydrogen_bonds_accepted": 1, "angle_from_the_leaving_atom": 106}, {"atoms": "Si2–O4", "group": "OH", "length_ang": 1.704, "bond_order": 0.64, "charge": -0.92, "hydrogen_bonds_accepted": 0, "angle_from_the_leaving_atom": 101}, {"atoms": "Si2–F8", "group": "F", "length_ang": 1.7, "bond_order": 0.51, "charge": -0.62, "hydrogen_bonds_accepted": 0, "angle_from_the_leaving_atom": 96}, {"atoms": "Si2–F9", "group": "F", "length_ang": 2.515, "bond_order": 0.13, "charge": -0.69, "hydrogen_bonds_accepted": 2, "angle_from_the_leaving_atom": 169}]}, {"point": "intermediate 2", "what": "an adduct", "molecules": "Si₃H₁₁N₂O₂F₂⁻ + 3 H₂O", "free_energy_at_25_C_kJ_per_mol": {"ωB97M-V": -16.0, "PBE0-D3(BJ)": -4.4, "r²SCAN-D4": -21.8, "LC-ωPBE-D3(BJ)": -5.9, "ωB97M-V in C-PCM": -15.5}, "energy_without_thermal_terms_by_ωB97M-V_kJ_per_mol": -110.9, "centre": "Si2", "centre's_charge": 1.84, "centre's_neighbours": [{"atoms": "Si2–N5", "group": "N(Si)(Si), which leaves", "length_ang": 1.835, "bond_order": 0.59, "charge": -1.32, "hydrogen_bonds_accepted": 0}, {"atoms": "Si2–N1", "group": "NH₃", "length_ang": 1.986, "bond_order": 0.42, "charge": -0.74, "hydrogen_bonds_accepted": 0, "angle_from_the_leaving_atom": 176}, {"atoms": "Si2–O3", "group": "OH", "length_ang": 1.776, "bond_order": 0.53, "charge": -0.86, "hydrogen_bonds_accepted": 2, "angle_from_the_leaving_atom": 94}, {"atoms": "Si2–O4", "group": "OH", "length_ang": 1.764, "bond_order": 0.54, "charge": -0.88, "hydrogen_bonds_accepted": 1, "angle_from_the_leaving_atom": 94}, {"atoms": "Si2–F8", "group": "F", "length_ang": 1.73, "bond_order": 0.47, "charge": -0.64, "hydrogen_bonds_accepted": 0, "angle_from_the_leaving_atom": 91}, {"atoms": "Si2–F9", "group": "F", "length_ang": 1.733, "bond_order": 0.48, "charge": -0.66, "hydrogen_bonds_accepted": 0, "angle_from_the_leaving_atom": 95}]}, {"point": "saddle 3", "what": "Between the two ends of its descents, H25 moves from O10 to N5.", "unstable_mode_per_cm": "782i", "that_mode_mostly_changes": ["O10–H25", "N5–H25"], "free_energy_at_25_C_kJ_per_mol": {"ωB97M-V": 38.8, "PBE0-D3(BJ)": 42.3, "r²SCAN-D4": 22.6, "LC-ωPBE-D3(BJ)": 44.0, "ωB97M-V in C-PCM": 40.6}, "energy_without_thermal_terms_by_ωB97M-V_kJ_per_mol": -52.4, "note": "By ωB97M-V, with the thermal terms, it lies under a neighbouring minimum, and so is no barrier from that side.", "centre": "Si2", "centre's_charge": 1.85, "centre's_neighbours": [{"atoms": "Si2–N5", "group": "NH(Si)(Si), which leaves", "length_ang": 1.999, "bond_order": 0.42, "charge": -1.19, "hydrogen_bonds_accepted": 0}, {"atoms": "Si2–N1", "group": "NH₃", "length_ang": 1.954, "bond_order": 0.45, "charge": -0.76, "hydrogen_bonds_accepted": 0, "angle_from_the_leaving_atom": 87}, {"atoms": "Si2–O3", "group": "OH", "length_ang": 1.735, "bond_order": 0.58, "charge": -0.9, "hydrogen_bonds_accepted": 1, "angle_from_the_leaving_atom": 91}, {"atoms": "Si2–O4", "group": "OH", "length_ang": 1.729, "bond_order": 0.61, "charge": -0.93, "hydrogen_bonds_accepted": 0, "angle_from_the_leaving_atom": 92}, {"atoms": "Si2–F8", "group": "F", "length_ang": 1.728, "bond_order": 0.47, "charge": -0.63, "hydrogen_bonds_accepted": 0, "angle_from_the_leaving_atom": 86}, {"atoms": "Si2–F9", "group": "F", "length_ang": 1.717, "bond_order": 0.5, "charge": -0.66, "hydrogen_bonds_accepted": 0, "angle_from_the_leaving_atom": 172}], "other_changing_bonds": [{"atoms": "N5–H25", "length_ang": 1.21, "bond_order": 0.51}, {"atoms": "O10–H25", "length_ang": 1.328, "bond_order": 0.33}]}, {"point": "intermediate 3", "what": "an adduct", "molecules": "Si₃H₁₂N₂O₂F₂ + OH⁻ + 2 H₂O", "free_energy_at_25_C_kJ_per_mol": {"ωB97M-V": 43.1, "PBE0-D3(BJ)": 48.3, "r²SCAN-D4": 30.6, "LC-ωPBE-D3(BJ)": 49.5, "ωB97M-V in C-PCM": 45.1}, "energy_without_thermal_terms_by_ωB97M-V_kJ_per_mol": -55.6, "centre": "Si2", "centre's_charge": 1.86, "centre's_neighbours": [{"atoms": "Si2–N5", "group": "NH(Si)(Si), which leaves", "length_ang": 2.059, "bond_order": 0.38, "charge": -1.14, "hydrogen_bonds_accepted": 0}, {"atoms": "Si2–N1", "group": "NH₃", "length_ang": 1.937, "bond_order": 0.47, "charge": -0.77, "hydrogen_bonds_accepted": 0, "angle_from_the_leaving_atom": 86}, {"atoms": "Si2–O3", "group": "OH", "length_ang": 1.729, "bond_order": 0.59, "charge": -0.9, "hydrogen_bonds_accepted": 1, "angle_from_the_leaving_atom": 90}, {"atoms": "Si2–O4", "group": "OH", "length_ang": 1.725, "bond_order": 0.61, "charge": -0.93, "hydrogen_bonds_accepted": 0, "angle_from_the_leaving_atom": 90}, {"atoms": "Si2–F8", "group": "F", "length_ang": 1.722, "bond_order": 0.48, "charge": -0.63, "hydrogen_bonds_accepted": 0, "angle_from_the_leaving_atom": 85}, {"atoms": "Si2–F9", "group": "F", "length_ang": 1.705, "bond_order": 0.51, "charge": -0.65, "hydrogen_bonds_accepted": 0, "angle_from_the_leaving_atom": 173}]}, {"point": "saddle 4", "what": "Between the two ends of its descents, Si2–N5 breaks.", "unstable_mode_per_cm": "85i", "that_mode_mostly_changes": ["Si2–N5"], "free_energy_at_25_C_kJ_per_mol": {"ωB97M-V": 45.9, "PBE0-D3(BJ)": 51.0, "r²SCAN-D4": 31.8, "LC-ωPBE-D3(BJ)": 56.7, "ωB97M-V in C-PCM": 47.1}, "energy_without_thermal_terms_by_ωB97M-V_kJ_per_mol": -48.9, "centre": "Si2", "centre's_charge": 1.91, "centre's_neighbours": [{"atoms": "Si2–N5", "group": "NH(Si)(Si), which leaves", "length_ang": 2.576, "bond_order": 0.15, "charge": -1.17, "hydrogen_bonds_accepted": 0}, {"atoms": "Si2–N1", "group": "NH₃", "length_ang": 1.905, "bond_order": 0.5, "charge": -0.78, "hydrogen_bonds_accepted": 0, "angle_from_the_leaving_atom": 81}, {"atoms": "Si2–O3", "group": "OH", "length_ang": 1.705, "bond_order": 0.63, "charge": -0.9, "hydrogen_bonds_accepted": 1, "angle_from_the_leaving_atom": 85}, {"atoms": "Si2–O4", "group": "OH", "length_ang": 1.7, "bond_order": 0.67, "charge": -0.92, "hydrogen_bonds_accepted": 0, "angle_from_the_leaving_atom": 85}, {"atoms": "Si2–F8", "group": "F", "length_ang": 1.692, "bond_order": 0.52, "charge": -0.62, "hydrogen_bonds_accepted": 0, "angle_from_the_leaving_atom": 80}, {"atoms": "Si2–F9", "group": "F", "length_ang": 1.665, "bond_order": 0.55, "charge": -0.63, "hydrogen_bonds_accepted": 0, "angle_from_the_leaving_atom": 172}]}, {"point": "the products' complex", "molecules": "SiH₆NO₃F + Si₂H₇N + F⁻ + 2 H₂O", "free_energy_at_25_C_kJ_per_mol": {"ωB97M-V": -40.5, "PBE0-D3(BJ)": -35.9, "r²SCAN-D4": -52.5, "LC-ωPBE-D3(BJ)": -32.6, "ωB97M-V in C-PCM": -35.5}, "energy_without_thermal_terms_by_ωB97M-V_kJ_per_mol": -133.4, "centre": "Si2", "centre's_charge": 1.9, "centre's_neighbours": [{"atoms": "Si2–N5", "group": "NH(Si)(Si), which leaves", "length_ang": 4.21, "bond_order": 0, "charge": -1.2, "hydrogen_bonds_accepted": 0}, {"atoms": "Si2–N1", "group": "NH₃", "length_ang": 1.979, "bond_order": 0.42, "charge": -0.78, "hydrogen_bonds_accepted": 0}, {"atoms": "Si2–O3", "group": "OH", "length_ang": 1.672, "bond_order": 0.7, "charge": -0.92, "hydrogen_bonds_accepted": 0}, {"atoms": "Si2–O4", "group": "OH", "length_ang": 1.674, "bond_order": 0.7, "charge": -0.93, "hydrogen_bonds_accepted": 0}, {"atoms": "Si2–F9", "group": "F", "length_ang": 1.709, "bond_order": 0.51, "charge": -0.65, "hydrogen_bonds_accepted": 0}, {"atoms": "Si2–O11", "group": "OH", "length_ang": 1.66, "bond_order": 0.71, "charge": -0.91, "hydrogen_bonds_accepted": 1}]}], "another_path": {"mechanism": "associative: the centre takes a new group, and the bond breaks afterwards", "points": ["the reactants' complex", {"point": "saddle 5", "what": "Between the two ends of its descents, Si2–F8 forms.", "unstable_mode_per_cm": "140i", "that_mode_mostly_changes": ["Si2–F8"], "free_energy_at_25_C_kJ_per_mol": {"ωB97M-V": 56.6, "PBE0-D3(BJ)": 57.9, "r²SCAN-D4": 45.0, "LC-ωPBE-D3(BJ)": 60.0, "ωB97M-V in C-PCM": 65.9}, "energy_without_thermal_terms_by_ωB97M-V_kJ_per_mol": -22.4, "centre": "Si2", "centre's_charge": 1.8, "centre's_neighbours": [{"atoms": "Si2–N5", "group": "N(Si)(Si), which leaves", "length_ang": 1.735, "bond_order": 0.71, "charge": -1.34, "hydrogen_bonds_accepted": 0}, {"atoms": "Si2–N1", "group": "NH₃", "length_ang": 1.92, "bond_order": 0.46, "charge": -0.77, "hydrogen_bonds_accepted": 0, "angle_from_the_leaving_atom": 98}, {"atoms": "Si2–O3", "group": "O", "length_ang": 1.583, "bond_order": 0.96, "charge": -1.03, "hydrogen_bonds_accepted": 3, "angle_from_the_leaving_atom": 119}, {"atoms": "Si2–O4", "group": "OH", "length_ang": 1.656, "bond_order": 0.74, "charge": -0.91, "hydrogen_bonds_accepted": 0, "angle_from_the_leaving_atom": 116}, {"atoms": "Si2–F8", "group": "F", "length_ang": 2.25, "bond_order": 0.19, "charge": -0.61, "hydrogen_bonds_accepted": 1, "angle_from_the_leaving_atom": 84}]}, {"point": "intermediate 4", "what": "an adduct", "molecules": "Si₃H₁₀N₂O₂F⁻ + HF + 3 H₂O", "free_energy_at_25_C_kJ_per_mol": {"ωB97M-V": 36.2, "PBE0-D3(BJ)": 32.1, "r²SCAN-D4": 19.1, "LC-ωPBE-D3(BJ)": 37.3, "ωB97M-V in C-PCM": 38.6}, "energy_without_thermal_terms_by_ωB97M-V_kJ_per_mol": -43.2, "centre": "Si2", "centre's_charge": 1.82, "centre's_neighbours": [{"atoms": "Si2–N5", "group": "N(Si)(Si), which leaves", "length_ang": 1.767, "bond_order": 0.67, "charge": -1.34, "hydrogen_bonds_accepted": 0}, {"atoms": "Si2–N1", "group": "NH₃", "length_ang": 2.057, "bond_order": 0.37, "charge": -0.77, "hydrogen_bonds_accepted": 0, "angle_from_the_leaving_atom": 91}, {"atoms": "Si2–O3", "group": "OH", "length_ang": 1.683, "bond_order": 0.7, "charge": -0.92, "hydrogen_bonds_accepted": 0, "angle_from_the_leaving_atom": 119}, {"atoms": "Si2–O4", "group": "O", "length_ang": 1.621, "bond_order": 0.83, "charge": -1.01, "hydrogen_bonds_accepted": 3, "angle_from_the_leaving_atom": 118}, {"atoms": "Si2–F8", "group": "F", "length_ang": 1.742, "bond_order": 0.47, "charge": -0.64, "hydrogen_bonds_accepted": 0, "angle_from_the_leaving_atom": 91}]}, {"point": "saddle 6", "what": "Between the two ends of its descents, H16 moves from F9 to N5.", "unstable_mode_per_cm": "537i", "that_mode_mostly_changes": ["N5–H16", "F9–H16"], "free_energy_at_25_C_kJ_per_mol": {"ωB97M-V": 55.4, "PBE0-D3(BJ)": 53.5, "r²SCAN-D4": 37.8, "LC-ωPBE-D3(BJ)": 56.0, "ωB97M-V in C-PCM": 63.7}, "energy_without_thermal_terms_by_ωB97M-V_kJ_per_mol": -23.5, "centre": "Si2", "centre's_charge": 1.81, "centre's_neighbours": [{"atoms": "Si2–N5", "group": "NH(Si)(Si), which leaves", "length_ang": 1.844, "bond_order": 0.56, "charge": -1.22, "hydrogen_bonds_accepted": 0}, {"atoms": "Si2–N1", "group": "NH₃", "length_ang": 2.024, "bond_order": 0.39, "charge": -0.76, "hydrogen_bonds_accepted": 0, "angle_from_the_leaving_atom": 89}, {"atoms": "Si2–O3", "group": "OH", "length_ang": 1.677, "bond_order": 0.71, "charge": -0.91, "hydrogen_bonds_accepted": 0, "angle_from_the_leaving_atom": 115}, {"atoms": "Si2–O4", "group": "O", "length_ang": 1.599, "bond_order": 0.92, "charge": -1.03, "hydrogen_bonds_accepted": 3, "angle_from_the_leaving_atom": 117}, {"atoms": "Si2–F8", "group": "F", "length_ang": 1.733, "bond_order": 0.47, "charge": -0.64, "hydrogen_bonds_accepted": 0, "angle_from_the_leaving_atom": 89}], "other_changing_bonds": [{"atoms": "N5–H16", "length_ang": 1.286, "bond_order": 0.43}, {"atoms": "F9–H16", "length_ang": 1.159, "bond_order": 0.39}]}, {"point": "intermediate 5", "what": "an adduct", "molecules": "Si₃H₁₁N₂O₂F + F⁻ + 3 H₂O", "free_energy_at_25_C_kJ_per_mol": {"ωB97M-V": 35.9, "PBE0-D3(BJ)": 34.7, "r²SCAN-D4": 20.6, "LC-ωPBE-D3(BJ)": 39.5, "ωB97M-V in C-PCM": 39.8}, "energy_without_thermal_terms_by_ωB97M-V_kJ_per_mol": -53.7, "centre": "Si2", "centre's_charge": 1.85, "centre's_neighbours": [{"atoms": "Si2–N5", "group": "NH(Si)(Si), which leaves", "length_ang": 2.084, "bond_order": 0.36, "charge": -1.12, "hydrogen_bonds_accepted": 0}, {"atoms": "Si2–N1", "group": "NH₃", "length_ang": 1.953, "bond_order": 0.44, "charge": -0.76, "hydrogen_bonds_accepted": 0, "angle_from_the_leaving_atom": 172}, {"atoms": "Si2–O3", "group": "OH", "length_ang": 1.645, "bond_order": 0.76, "charge": -0.95, "hydrogen_bonds_accepted": 0, "angle_from_the_leaving_atom": 91}, {"atoms": "Si2–O4", "group": "O", "length_ang": 1.588, "bond_order": 0.92, "charge": -1.06, "hydrogen_bonds_accepted": 2, "angle_from_the_leaving_atom": 91}, {"atoms": "Si2–F8", "group": "F", "length_ang": 1.652, "bond_order": 0.55, "charge": -0.6, "hydrogen_bonds_accepted": 0, "angle_from_the_leaving_atom": 86}]}, {"point": "saddle 7", "what": "Between the two ends of its descents, Si2–N5 breaks.", "unstable_mode_per_cm": "126i", "that_mode_mostly_changes": ["Si2–N5"], "free_energy_at_25_C_kJ_per_mol": {"ωB97M-V": 62.6, "PBE0-D3(BJ)": 64.6, "r²SCAN-D4": 52.5, "LC-ωPBE-D3(BJ)": 68.4, "ωB97M-V in C-PCM": 66.0}, "energy_without_thermal_terms_by_ωB97M-V_kJ_per_mol": -18.1, "centre": "Si2", "centre's_charge": 1.85, "centre's_neighbours": [{"atoms": "Si2–N5", "group": "NH(Si)(Si), which leaves", "length_ang": 2.267, "bond_order": 0.26, "charge": -1.12, "hydrogen_bonds_accepted": 0}, {"atoms": "Si2–N1", "group": "NH₃", "length_ang": 1.932, "bond_order": 0.48, "charge": -0.78, "hydrogen_bonds_accepted": 0, "angle_from_the_leaving_atom": 171}, {"atoms": "Si2–O3", "group": "OH", "length_ang": 1.634, "bond_order": 0.78, "charge": -0.95, "hydrogen_bonds_accepted": 0, "angle_from_the_leaving_atom": 84}, {"atoms": "Si2–O4", "group": "O", "length_ang": 1.579, "bond_order": 0.96, "charge": -1.07, "hydrogen_bonds_accepted": 2, "angle_from_the_leaving_atom": 89}, {"atoms": "Si2–F8", "group": "F", "length_ang": 1.648, "bond_order": 0.56, "charge": -0.59, "hydrogen_bonds_accepted": 1, "angle_from_the_leaving_atom": 82}]}, "the products' complex"]}, "net_reaction": {"about": "That bond's reaction with the neutral reagent, between separate molecules in the continuum with no explicit water, each at 1 mol/L but for water, which is pure. Against eight measured equilibria, ωB97M-V's net reactions are 28 kJ/mol (109%) too favourable for the four in which HF replaces a borate's OH, and 6 (47%) off on average for the rest. Against the NBS tables (Wagman et al., J. Phys. Chem. Ref. Data 11, Suppl. 2, 1982), ωB97M-V in SMD hydrates a lone HF 14 kJ/mol (43%) too weakly, and a water 4 kJ/mol (16%) too strongly, which by itself makes the side with HF too high.", "smiles": "F + N[Si](O)(O)N([SiH3])[SiH3] >> N[Si](O)(O)F + [SiH3]N[SiH3]", "free_energy_at_25_C_kJ_per_mol": {"ωB97M-V": -78.3, "PBE0-D3(BJ)": -74.3, "r²SCAN-D4": -83.7, "LC-ωPBE-D3(BJ)": -72.1, "CCSD(T)": -78.2, "ωB97M-V in C-PCM": -78.0}, "energy_without_thermal_terms_by_ωB97M-V_kJ_per_mol": -65.5}, "other_saddles_or_held_points": {"about": "These are the structures' own B3LYP-D4 energies, with no thermal terms, above the reactants' complex. None is on the paths above.", "list": [{"between": ["the products' complex", "an adduct"], "is_a_saddle": true, "energy_kJ_per_mol": 54.9, "changing_bonds_ang": ["Si–N 2.46"]}, {"between": ["the reactants' complex", "an adduct"], "is_a_saddle": true, "energy_kJ_per_mol": 68.1, "changing_bonds_ang": ["Si–F 2.29"]}, {"between": ["the products' complex", "intermediate 2"], "is_a_saddle": true, "energy_kJ_per_mol": 79.0, "changing_bonds_ang": ["Si–N 2.83"]}, {"between": ["an adduct", "an adduct"], "is_a_saddle": true, "energy_kJ_per_mol": 84.6, "changing_bonds_ang": ["N–H 1.38", "F–H 1.35", "O–H 1.06", "O–H 1.16"]}]}, "starts_in_the_search": 9374, "series": ["Si–N(SiH₃)₂, with NH₂ or OH on the centre, in which what changes is the number of OH groups on the centre", "Si(NH₂)(OH)₂–N(SiH₃)₂ with each etchant"], "structures_ang": {"the separate cluster": ["N -1.350 0.827 1.599", "Si -0.063 -0.157 1.097", "O -0.504 -1.651 1.643", "O 1.455 0.200 1.646", "N 0.132 -0.035 -0.611", "Si -1.292 -0.124 -1.620", "Si 1.706 0.233 -1.321", "H -1.839 0.652 2.474", "H -1.383 1.812 1.344", "H 0.151 -2.362 1.593", "H 1.636 0.141 2.595", "H -2.321 -0.958 -0.956", "H -0.936 -0.737 -2.922", "H -1.872 1.218 -1.885", "H 1.525 0.271 -2.794", "H 2.655 -0.857 -0.986", "H 2.299 1.524 -0.896"], "the reactants' complex": ["N -1.363 -0.560 -0.365", "Si 0.397 -0.040 -0.543", "O 0.343 1.267 -1.474", "O 0.920 0.119 0.972", "N 1.239 -1.282 -1.350", "Si 1.750 -1.064 -3.014", "Si 1.635 -2.765 -0.502", "F -0.586 1.159 2.692", "F -0.850 3.236 -0.631", "O -2.460 1.717 0.847", "O -1.451 -1.371 2.921", "O 0.313 3.580 1.775", "H -1.796 -0.807 -1.263", "H -1.924 0.233 0.048", "H -0.150 2.123 -1.148", "H 0.344 0.557 1.686", "H 2.693 0.070 -3.152", "H 0.588 -0.836 -3.905", "H 2.441 -2.313 -3.415", "H 0.715 -2.897 0.654", "H 1.455 -3.918 -1.414", "H 3.035 -2.760 -0.013", "H -1.489 -1.363 0.265", "H -1.872 1.579 1.628", "H -1.965 2.370 0.291", "H -0.754 -1.867 2.465", "H -1.150 -0.432 2.875", "H 0.023 2.743 2.199", "H -0.080 3.523 0.871"], "saddle 1": ["N 1.251 -1.893 -0.130", "Si 0.148 -0.377 -0.156", "O 1.260 0.743 0.172", "O -0.440 -0.734 -1.645", "N -0.898 -0.645 1.175", "Si -0.486 0.055 2.721", "Si -2.362 -1.563 0.917", "F -1.205 1.481 -0.779", "F 2.706 1.423 -1.722", "O 3.125 -1.110 -2.163", "O 0.460 2.771 -2.423", "O -2.949 2.332 0.930", "H 0.755 -2.768 -0.332", "H 1.999 -1.780 -0.851", "H 1.889 1.053 -0.574", "H -1.036 -0.013 -1.923", "H 0.890 -0.339 3.114", "H -1.445 -0.452 3.729", "H -0.553 1.537 2.702", "H -3.330 -0.841 0.056", "H -2.037 -2.852 0.255", "H -2.989 -1.830 2.231", "H 1.719 -2.017 0.774", "H 4.058 -1.306 -1.990", "H 3.040 -0.122 -2.049", "H -0.179 2.337 -1.806", "H 1.315 2.320 -2.236", "H -2.446 2.595 1.714", "H -2.260 1.996 0.289"], "intermediate 1": ["N 0.831 0.389 1.110", "Si 0.212 -0.318 -0.677", "O -1.254 0.424 -0.476", "O 0.529 -1.809 0.036", "N 1.497 0.525 -1.515", "Si 2.211 -0.262 -2.898", "Si 1.987 2.162 -1.201", "F -0.324 -1.084 -2.113", "F -2.822 -0.886 2.645", "O -0.484 -2.062 2.702", "O -3.327 -1.469 0.121", "O -1.987 1.422 1.922", "H 1.830 0.214 1.254", "H 0.667 1.385 1.281", "H -1.472 0.878 0.379", "H 0.340 -2.561 -0.545", "H 3.555 0.345 -3.103", "H 2.395 -1.712 -2.653", "H 1.451 -0.074 -4.159", "H 2.326 2.832 -2.481", "H 0.880 2.902 -0.545", "H 3.176 2.245 -0.311", "H 0.349 -0.108 1.870", "H -1.384 -1.637 2.672", "H -0.202 -2.137 1.769", "H -3.196 -1.303 1.091", "H -2.674 -0.866 -0.285", "H -2.359 0.549 2.258", "H -2.748 2.018 1.855"], "saddle 2": ["N 0.807 0.791 1.850", "Si 0.434 0.182 0.062", "O -0.257 -0.841 -1.126", "O -0.992 1.107 0.181", "N 1.486 1.316 -0.811", "Si 3.136 0.889 -1.103", "Si 0.788 2.803 -1.356", "F 1.633 -0.980 0.381", "F -0.752 -1.331 1.684", "O -3.286 -1.023 1.503", "O -0.769 -3.677 0.584", "O -2.946 -1.451 -1.257", "H 0.469 1.741 2.024", "H 0.303 0.151 2.475", "H 0.269 -1.631 -1.309", "H -1.681 0.857 -0.449", "H 3.916 0.718 0.152", "H 3.281 -0.361 -1.894", "H 3.789 1.977 -1.877", "H 0.363 3.694 -0.244", "H 1.814 3.546 -2.135", "H -0.380 2.607 -2.253", "H 1.801 0.759 2.090", "H -2.294 -1.137 1.621", "H -3.684 -1.766 1.980", "H -0.746 -2.767 0.995", "H -1.338 -3.572 -0.193", "H -1.979 -1.262 -1.262", "H -3.190 -1.338 -0.312"], "intermediate 2": ["N -0.962 2.064 0.821", "Si -0.710 0.467 -0.332", "O 0.977 0.568 0.215", "O -1.134 -0.553 1.043", "N -0.410 -0.947 -1.462", "Si -0.042 -0.625 -3.110", "Si -0.534 -2.536 -0.819", "F -0.403 1.597 -1.606", "F -2.398 0.606 -0.704", "O 2.313 2.891 -0.208", "O 1.670 0.666 2.857", "O 0.051 -1.646 3.158", "H -0.673 1.880 1.785", "H -1.943 2.352 0.849", "H 1.506 -0.127 -0.200", "H -2.085 -0.721 1.086", "H 0.139 -1.917 -3.832", "H -1.113 0.103 -3.846", "H 1.223 0.134 -3.316", "H -1.890 -2.906 -0.326", "H 0.431 -2.830 0.276", "H -0.223 -3.515 -1.901", "H -0.421 2.868 0.493", "H 1.807 2.044 -0.099", "H 2.025 3.238 -1.064", "H 1.445 0.681 1.894", "H 1.201 -0.138 3.161", "H 0.534 -2.426 2.849", "H -0.380 -1.272 2.338"], "saddle 3": ["N 1.250 1.040 0.612", "Si 0.678 -0.728 1.215", "O -0.844 0.016 1.589", "O 0.131 -2.289 1.719", "N 0.093 -1.072 -0.665", "Si 1.408 -1.467 -1.785", "Si -1.279 -2.185 -0.771", "F 2.225 -1.323 0.727", "F 1.371 -0.325 2.733", "O -0.717 1.184 -1.492", "O -1.339 2.631 2.202", "O -1.386 3.500 -0.460", "H 0.698 1.373 -0.197", "H 1.129 1.724 1.363", "H -1.463 -0.590 2.016", "H 0.802 -2.977 1.618", "H 0.808 -1.545 -3.146", "H 2.413 -0.384 -1.809", "H 2.025 -2.783 -1.514", "H -1.898 -1.986 -2.110", "H -0.838 -3.598 -0.706", "H -2.314 -1.910 0.243", "H 2.238 1.057 0.350", "H -0.558 1.239 -2.445", "H -0.332 -0.019 -1.083", "H -1.164 1.672 2.039", "H -1.362 3.013 1.296", "H -0.658 4.109 -0.655", "H -1.118 2.623 -0.887"], "intermediate 3": ["N 1.245 1.013 0.601", "Si 0.706 -0.733 1.242", "O -0.822 -0.007 1.600", "O 0.160 -2.301 1.709", "N 0.077 -1.098 -0.684", "Si 1.394 -1.528 -1.810", "Si -1.311 -2.216 -0.743", "F 2.231 -1.330 0.710", "F 1.408 -0.342 2.746", "O -0.555 1.393 -1.505", "O -1.392 2.617 2.164", "O -1.503 3.543 -0.465", "H 0.681 1.323 -0.226", "H 1.112 1.713 1.336", "H -1.436 -0.611 2.037", "H 0.842 -2.981 1.630", "H 0.785 -1.628 -3.164", "H 2.405 -0.454 -1.844", "H 1.970 -2.847 -1.481", "H -1.974 -1.994 -2.056", "H -0.827 -3.613 -0.713", "H -2.300 -1.953 0.316", "H 2.233 1.042 0.341", "H -0.262 1.526 -2.418", "H -0.275 -0.145 -1.048", "H -1.188 1.664 2.006", "H -1.439 2.999 1.256", "H -0.851 4.243 -0.615", "H -1.113 2.706 -0.922"], "saddle 4": ["N 1.221 0.997 0.608", "Si 0.772 -0.656 1.442", "O -0.785 0.010 1.639", "O 0.216 -2.217 1.821", "N -0.010 -1.202 -0.950", "Si 1.368 -1.601 -1.950", "Si -1.357 -2.305 -0.838", "F 2.208 -1.270 0.790", "F 1.460 -0.210 2.892", "O -0.491 1.504 -1.459", "O -1.422 2.639 2.224", "O -1.494 3.600 -0.384", "H 0.617 1.232 -0.238", "H 1.085 1.766 1.271", "H -1.445 -0.628 1.943", "H 0.867 -2.913 1.659", "H 0.962 -1.780 -3.374", "H 2.356 -0.500 -1.911", "H 1.968 -2.879 -1.507", "H -2.122 -2.332 -2.117", "H -0.847 -3.676 -0.602", "H -2.304 -1.910 0.227", "H 2.201 1.032 0.316", "H -0.095 1.701 -2.320", "H -0.325 -0.225 -1.190", "H -1.212 1.691 2.061", "H -1.453 3.031 1.319", "H -0.860 4.320 -0.513", "H -1.078 2.781 -0.859"], "the products' complex": ["N -1.660 -1.767 -0.680", "Si -2.122 -0.394 0.667", "O -1.033 -1.170 1.671", "O -3.689 -0.969 0.550", "N 2.013 -0.483 -0.123", "Si 2.342 0.802 0.973", "Si 2.507 -2.130 -0.077", "F 0.064 0.003 -2.119", "F -2.547 0.755 1.859", "O -0.694 3.295 0.066", "O -1.609 0.798 -0.368", "O 0.876 2.530 -2.229", "H -2.416 -1.894 -1.358", "H -0.828 -1.491 -1.224", "H -0.909 -0.729 2.523", "H -4.312 -0.523 1.141", "H 3.000 1.959 0.308", "H 1.113 1.327 1.624", "H 3.252 0.288 2.028", "H 3.255 -2.528 -1.301", "H 3.389 -2.330 1.100", "H 1.348 -3.059 0.031", "H -1.478 -2.684 -0.262", "H -1.075 2.381 0.014", "H -0.136 3.285 0.858", "H 1.329 -0.267 -0.873", "H -0.990 0.521 -1.108", "H 0.604 1.578 -2.237", "H 0.404 2.896 -1.453"], "saddle 5": ["N 2.073 1.403 0.038", "Si 0.615 0.356 -0.642", "O -0.587 1.275 -0.175", "O 1.260 0.447 -2.164", "N 0.944 -1.111 0.223", "Si 1.036 -2.649 -0.595", "Si 1.000 -1.151 1.963", "F -0.822 -0.918 -1.814", "F -2.829 -1.656 -0.928", "O -2.403 2.133 -1.911", "O -2.528 0.087 1.271", "O -0.319 3.073 1.767", "H 2.986 0.951 -0.081", "H 2.125 2.301 -0.457", "H -0.413 2.399 1.034", "H 0.725 -0.018 -2.823", "H 1.968 -3.492 0.207", "H -0.250 -3.385 -0.640", "H 1.590 -2.513 -1.959", "H 2.344 -1.559 2.449", "H 0.701 0.201 2.491", "H 0.016 -2.122 2.504", "H 1.978 1.638 1.031", "H -2.920 1.349 -2.147", "H -1.712 1.792 -1.271", "H -2.808 -0.601 0.640", "H -1.796 0.544 0.776", "H -1.921 -1.325 -1.323", "H -0.051 2.549 2.536"], "intermediate 4": ["N 0.461 1.394 -1.240", "Si -1.010 0.276 -0.335", "O -2.028 1.281 -1.222", "O -0.402 0.715 1.102", "N -0.399 -1.201 -1.088", "Si -0.623 -2.679 -0.197", "Si 0.237 -1.326 -2.691", "F -2.378 -0.576 0.327", "F 3.131 0.369 -0.242", "O 0.212 3.244 1.588", "O 1.878 -0.105 1.731", "O -1.691 0.222 3.344", "H 0.392 1.517 -2.253", "H 0.401 2.334 -0.841", "H -2.963 1.069 -1.087", "H -1.212 0.762 3.989", "H -1.936 -3.337 -0.426", "H -0.440 -2.471 1.258", "H 0.420 -3.642 -0.649", "H 1.710 -1.121 -2.757", "H -0.388 -0.317 -3.584", "H -0.052 -2.678 -3.234", "H 1.408 1.056 -1.026", "H 1.178 3.252 1.657", "H 2.607 0.130 0.635", "H 1.823 -1.060 1.888", "H 0.905 0.210 1.479", "H -0.020 2.286 1.405", "H -1.223 0.396 2.469"], "saddle 6": ["N -1.894 0.547 -0.118", "Si -0.008 0.754 0.586", "O -0.546 2.279 1.032", "O -0.154 -0.610 1.406", "N 0.604 0.628 -1.149", "Si 0.441 2.127 -2.105", "Si 2.245 -0.088 -1.269", "F 1.600 1.142 1.105", "F -0.761 -1.033 -2.314", "O -2.342 -1.248 2.739", "O 1.773 -1.548 2.917", "O -0.559 -2.795 -0.141", "H -2.251 1.328 -0.675", "H -2.524 0.447 0.682", "H 0.141 2.820 1.448", "H -0.119 -0.233 -1.774", "H 1.036 1.861 -3.435", "H 1.165 3.237 -1.449", "H -0.994 2.450 -2.241", "H 2.338 -0.658 -2.634", "H 3.286 0.952 -1.127", "H 2.401 -1.166 -0.277", "H -1.999 -0.298 -0.687", "H -2.755 -1.952 2.217", "H -1.514 -1.007 2.225", "H 1.409 -2.378 3.255", "H 1.046 -1.171 2.326", "H -0.398 -2.024 0.466", "H -0.669 -2.363 -1.010"], "intermediate 5": ["N -2.199 -1.748 0.691", "Si -0.638 -0.885 -0.106", "O 0.330 -1.879 0.778", "O -1.057 0.596 0.284", "N 1.012 -0.169 -1.158", "Si 1.541 -1.169 -2.535", "Si 0.728 1.564 -1.495", "F -1.149 -1.492 -1.555", "F 2.718 -0.996 0.770", "O 2.519 0.896 2.592", "O -3.553 1.426 0.297", "O -0.146 1.791 2.427", "H -2.213 -2.765 0.567", "H -3.075 -1.386 0.301", "H 1.302 -1.629 0.826", "H -0.492 1.342 1.594", "H 2.955 -0.849 -2.843", "H 1.428 -2.598 -2.179", "H 0.701 -0.837 -3.706", "H -0.568 1.768 -2.167", "H 1.779 1.945 -2.485", "H 0.940 2.399 -0.301", "H -2.234 -1.572 1.699", "H 1.777 -0.259 -0.444", "H 2.597 0.184 1.904", "H -3.873 1.277 1.198", "H -2.602 1.099 0.307", "H 1.589 1.210 2.529", "H -0.119 2.734 2.208"], "saddle 7": ["N 0.126 2.653 -0.649", "Si -0.067 0.834 -0.026", "O 0.773 1.083 1.353", "O 0.439 0.083 -1.319", "N -0.543 -1.175 0.909", "Si 0.814 -1.721 1.911", "Si -1.098 -2.255 -0.381", "F -1.692 1.054 0.145", "F 2.157 3.116 1.122", "O 2.734 -1.158 -1.704", "O -2.950 -0.120 2.433", "O 0.556 1.438 -3.568", "H 0.977 3.063 -0.208", "H -0.660 3.257 -0.389", "H 1.384 1.913 1.341", "H -1.338 -0.958 1.533", "H 2.097 -1.475 1.223", "H 0.691 -3.193 2.104", "H 0.754 -1.077 3.237", "H 0.076 -2.841 -1.058", "H -1.872 -3.364 0.240", "H -1.992 -1.550 -1.321", "H 0.221 2.700 -1.670", "H 2.938 -1.652 -0.897", "H 1.861 -0.705 -1.507", "H -3.749 -0.624 2.217", "H -2.847 0.504 1.694", "H -0.283 1.295 -4.030", "H 0.492 0.876 -2.735"]}, "run_times": ["search by a learned potential (OrbMol-v2) plus a model of solvation (29 atoms): 916 s on 32 vCPUs (AMD EPYC).", "convergence of saddles, with the descents to their ends, by B3LYP-D4 in C-PCM water, in PySCF, 12 runs (29 atoms): 404 to 1,342 s each on 8 vCPUs (AMD EPYC, Intel Xeon).", "relaxation of the lowest candidates by B3LYP-D4 in C-PCM water, in PySCF, 9 runs (17 to 29 atoms): 92 to 644 s each on 8 vCPUs (AMD EPYC, Intel Xeon).", "vibrations by B3LYP-D4 in C-PCM water, in PySCF, 14 runs (29 atoms): 542 to 1,073 s each on 32 vCPUs (AMD EPYC, Intel Xeon).", "search by a learned potential (OrbMol-v2) plus a model of solvation, 2 runs (12 to 17 atoms): 276 to 333 s each on 16 vCPUs (AMD EPYC).", "vibrations by B3LYP-D4 in C-PCM water, in PySCF (17 atoms): 204 s on 16 vCPUs (AMD EPYC).", "relaxation of the lowest candidates by B3LYP-D4 in C-PCM water, in PySCF, 4 runs (2 to 12 atoms): 12 to 110 s each on 4 vCPUs (AMD EPYC).", "vibrations by B3LYP-D4 in C-PCM water, in PySCF, 4 runs (2 to 12 atoms): 7 to 189 s each on 4 vCPUs (AMD EPYC).", "search by a learned potential (OrbMol-v2) plus a model of solvation, 3 runs (2 to 10 atoms): 11 to 216 s each on 4 vCPUs (AMD EPYC).", "def2-TZVPD single points in PySCF, in four functionals in SMD water, and in ωB97M-V also in C-PCM and a vacuum, 14 runs (29 atoms): 476 to 967 s each on 8 vCPUs (AMD EPYC, Intel Xeon).", "def2-TZVPD single points in PySCF, in four functionals in SMD water, and in ωB97M-V also in C-PCM and a vacuum, 5 runs (2 to 17 atoms): 11 to 252 s each on 4 vCPUs (AMD EPYC, Intel Xeon)."]}